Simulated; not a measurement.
{"formula": "LuNbO4", "space_group": "C2/c", "property": "lattice thermal conductivity", "of": {"temperature_K": 600}, "method": {"name": "the phonons' Boltzmann equation with three-phonon, four-phonon and isotope scattering, and wave-like tunnelling between branches, on forces from r²SCAN", "program": "The DFT code, phono3py 4.13 and FourPhonon 1.3, with our own scripts for the force constants", "known_error": "In our test of r²SCAN near 300 K on 7 crystals with such strongly damped phonons, it was typically a factor of 1.4 from the measured value, and mostly too low."}, "notes": ["The crystal is taken as perfectly ordered, and any mixing of its elements on one kind of site, as in a solid solution, would usually lower the conductivity, and greatly if their masses differ widely.", "The conductivity is a mean over directions, for the perfect lattice as it is at 0 K, whether or not that survives to this temperature.", "The force constants were fitted to the forces in 118 randomly displaced supercells, with Born charges found by perturbation theory with r²SCAN.", "The strongest bonds set the cubic forces' share, which says little of a loosely held atom.", "The carriers' medians are weighted by the heat that each mode carries, and that of the free path needn't be the product of the other two. These medians follow whichever modes still carry the heat, so more scattering can raise them.", "Branches are counted from the lowest at each wavevector.", "The phonons' mesh has 770 wavevectors, and a listed mode's share of the heat is that of all its equivalent wavevectors together. The modes nearest Γ also stand for the longer waves that the mesh misses, so their shares, and those of the lowest frequencies, depend on the mesh.", "Tunnelling between branches is in the conductivity, and is left out of the shares of the heat and of the medians. Tunnelling isn't calculated again for any figure in grains, with one isotope or without four-phonon scattering.", "The grains' walls are taken to scatter every phonon.", "Wavevectors q are in the reciprocal axes of the conventional cell.", "The remaining notes are on the crystal's structure and ground state.", "In a wide-gap oxide of Ti, V, Nb, Ta, Mo or W, the gap in r²SCAN is typically 0 to 15% below the measured edge of absorption, by our tests."], "caution": "Some of these results are doubtful; see the notes after them.", "structure": {"cell": {"a": 7.015, "b": 10.833, "c": 5.054, "beta": 132.18}, "sites": [["Lu", "4e", 0, 0.1282, 0.25], ["Nb", "4e", 0, 0.6098, 0.25], ["O", "8f", 0.1652, 0.2881, 0.6631], ["O", "8f", 0.2498, 0.0324, 0.7931]], "relaxed_in": "r²SCAN", "starting_structure": "a calculated one from the Materials Project"}, "values": {"conductivity_W_per_m_K": 2.7, "conductivity_by_axis_W_per_m_K": {"a": 3.0, "b": 2.4, "c": 2.9}, "isotopically_pure_conductivity_W_per_m_K": 2.7, "conductivity_in_100_nm_grains_W_per_m_K": 2.4, "lattice_thermal_diffusivity_mm2_per_s": 0.85, "isochoric_heat_capacity_MJ_per_m3_K": 3.22, "heat_carriers": {"median_free_path_nm": 7.1, "median_speed_km_per_s": 2.8, "median_lifetime_ps": 2.3, "percent_of_heat_capacity_that_carries_half_the_heat": 1.1}, "frequency_below_which_heat_is_carried_cm-1": {"50%": 71, "90%": 390}, "percent_of_heat_by_frequency_cm-1": {"0 to 100": 65, "100 to 200": 14, "200 to 300": 5, "300 to 400": 6, "400 to 500": 3, "500 to 600": 1, "600 to 700": 2, "over 700": 3}, "percent_of_heat_by_branch": {"1": 16, "2": 28, "3": 24, "4": 2, "5": 2, "6": 3, "7 to 36": 26}, "modes_that_carry_the_most_heat": [{"branch": 3, "at": "q = (1/7, 0, 0)", "equivalent_wavevectors": 2, "frequency_cm-1": 57, "speed_km_per_s": 6.1, "lifetime_ps": 13, "percent_of_heat": 3.3}, {"branch": 3, "at": "q = (0, 1/5, 0)", "equivalent_wavevectors": 2, "frequency_cm-1": 35, "speed_km_per_s": 5.5, "lifetime_ps": 17, "percent_of_heat": 3.0}, {"branch": 2, "at": "q = (1/7, 0, −1/11)", "equivalent_wavevectors": 2, "frequency_cm-1": 26, "speed_km_per_s": 3.7, "lifetime_ps": 29, "percent_of_heat": 2.6}, {"branch": 3, "at": "q = (0, 0, 1/11)", "equivalent_wavevectors": 2, "frequency_cm-1": 48, "speed_km_per_s": 5.7, "lifetime_ps": 10, "percent_of_heat": 2.5}, {"branch": 2, "at": "q = (0, 0, 1/11)", "equivalent_wavevectors": 2, "frequency_cm-1": 26, "speed_km_per_s": 3.8, "lifetime_ps": 23, "percent_of_heat": 2.4}, {"branch": 3, "at": "q = (1/7, 1/5, 0)", "equivalent_wavevectors": 4, "frequency_cm-1": 62, "speed_km_per_s": 5.5, "lifetime_ps": 6.2, "percent_of_heat": 2.2}, {"branch": 2, "at": "q = (1/7, 1/5, −1/11)", "equivalent_wavevectors": 4, "frequency_cm-1": 31, "speed_km_per_s": 3.3, "lifetime_ps": 16, "percent_of_heat": 1.8}, {"branch": 2, "at": "q = (1/7, 1/5, 0)", "equivalent_wavevectors": 4, "frequency_cm-1": 36, "speed_km_per_s": 3.5, "lifetime_ps": 12, "percent_of_heat": 1.7}], "heat_capacity_weighted_anharmonic_linewidth_percent_of_frequency": 5.4, "cubic_forces_at_classical_thermal_displacements_percent_of_harmonic": 20, "four_phonon_percent_of_heat_carrying_phonons_scattering": 13, "tunnelling_percent_of_conductivity": 23}, "ground_state": {"method": "r²SCAN", "program": "dft", "energy_above_hull_meV_per_atom": 0, "magnetic_order": "none"}, "notes_on_the_results": {"notes": ["The conductivity would be 12% higher without four-phonon scattering, and 1% lower in the relaxation-time approximation.", "Our own correction for the longest sound waves, which phono3py's mesh samples poorly, gives 10% of the conductivity.", "At 600 K its phonons are strongly damped. Heat then also shifts their frequencies, which is left out, and can change the value by a third or more.", "A separate calculation of its harmonic spectrum, by frozen waves, found no imaginary mode at its own wavevectors."]}, "run_times": {"this_property": ["Drawing of randomly displaced supercells: 1 s on 4 vCPUs (Intel Xeon).", "r²SCAN single point, 108 runs: from 8 s (36 atoms, 4 k-points) to 82 s (60 atoms, 6 k-points) on 4 vCPUs, summing to 56 min.", "r²SCAN single point, 14 runs (60 atoms): from 11 s (2×2×2 k-mesh) to 90 s (12 k-points) on 16 vCPUs, summing to 4.5 min.", "r²SCAN DFPT permittivity and Born charges with their ground state (12 atoms, 75 k-points, 144-point k-mesh for the field's response in a reduced basis): 2.7 min on 16 vCPUs (AMD EPYC).", "phono3py and FourPhonon, phonon Boltzmann transport with three-phonon scattering and randomly sampled four-phonon processes, after a fit of force constants to given forces (12 atoms, 770 three-phonon q-points): 7.8 min on 16 vCPUs (AMD EPYC).", "Together these used 7.7 vCPU-hours."]}}